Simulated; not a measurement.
{"material": "amorphous ScTaO₄ on GaN", "family": "amorphous insulators on GaN and silicon carbide", "design": {"channel": "GaN", "host": "Sc", "guest": "Ta", "share": 0.5, "nitrogen": 0}, "what": "one cell of amorphous ScTaO₄", "formula": "Sc17Ta17O68", "method": "Quenched from the melt with the learned potential PET-MAD, which also gave the vibrations, and relaxed with its cell in r²SCAN (our DFT code). The gap with vibrations is from one snapshot, so its difference from the gap at rest is noisy. A gap is at Γ. It passes over one filled level for every 20 anions, and up to as many empty ones that are spread over fewer than ten atoms. The optical permittivity is from r²SCAN in VASP.", "check_against_measurements": {"summary": "Barriers for holes were compared with 18 photoemission values from three groups, mostly of simple oxides on GaN. A change of insulator within one group's values was 0.63 eV off, against 1.03 eV for predicting no change, but among the metal oxides alone it was hardly better than predicting no change. Barriers for electrons failed the same check (1.6 eV off, no better than no change), and oxynitrides, the interface's own dipole and the other properties are unchecked.", "properties": {"barrier for holes": {"bar": "missed, with an error in a change of 0.63 eV, where 0.5 was allowed and predicting no change gives 1.03", "least_change_taken_as_resolved": "0.65 eV"}}, "failed": {"barrier for electrons": "an error in a change of 1.63 eV, against a bar of 0.50 and 1.60 for predicting no change"}}, "known_limit": "Against 12 measured cases on GaN and SiC, ten of this method's conduction edges were within about 0.8 eV, as often high as low. MgO's was about 3 eV too low, and that of an oxide of Al and Ti 1.5 eV too high. So a change in the barrier for electrons between insulators was no better than predicting none.", "caveats": ["By our own rule, a cell is partly crystallised if its cations' strongest Bragg peak is over half a perfect crystal's. Glassy ones have 0.15 to 0.4 of it, and some lie between.", "The hybrid's gaps of these glasses can miss those of real films by about 2 eV either way. Silica's is 9.9 eV against a measured 8.9 (Afanas'ev and Stesmans, 2000), and MgO's barriers on GaN are 2.3 eV for holes and 0.1 for electrons, against a measured 1.2 and 2.8 (Supardan and colleagues, 2019)."], "quench_ps": 13.8, "partly_crystallised": false, "density_g_cm3": 5.694, "optical_permittivity_zz": 3.919, "gap_ev": {"r2scan": 4.282, "hse06": 5.379, "dielectric_dependent_pbe0": 6.195, "dielectric_dependent_pbe0_with_vibrations": 5.882}, "cations": {"Sc": {"anions_around": 5.824, "median_bond_angstrom": 2.103}, "Ta": {"anions_around": 5.588, "median_bond_angstrom": 1.968}}, "largest_force_left_ev_angstrom": 0.045, "structure_from_learned_potential": {"lattice_angstrom": [[11.319, 0.0, 0.0], [0.0, 11.319, 0.0], [0.0, 0.0, 11.319]], "sites_fractional": [["O", 0.5341, 0.5241, 0.3771], ["Sc", 0.4126, 0.1733, 0.9457], ["Sc", 0.5116, 0.7393, 0.0547], ["Sc", 0.0324, 0.4729, 0.2362], ["O", 0.3118, 0.4008, 0.2632], ["O", 0.2897, 0.8775, 0.4503], ["O", 0.8107, 0.9294, 0.6933], ["Sc", 0.2759, 0.2999, 0.4155], ["Sc", 0.6867, 0.8891, 0.5543], ["Ta", 0.2962, 0.9511, 0.0785], ["O", 0.7707, 0.3159, 0.9811], ["O", 0.9146, 0.5967, 0.5984], ["Sc", 0.0434, 0.1721, 0.231], ["Ta", 0.7405, 0.8669, 0.8473], ["O", 0.2877, 0.194, 0.5712], ["O", 0.2457, 0.9214, 0.2396], ["O", 0.7542, 0.9393, 0.2125], ["O", 0.6029, 0.5036, 0.9536], ["Ta", 0.4418, 0.8897, 0.7987], ["O", 0.8382, 0.4662, 0.7901], ["Ta", 0.0802, 0.1169, 0.9223], ["Sc", 0.7806, 0.2158, 0.5709], ["O", 0.4166, 0.332, 0.0526], ["O", 0.4666, 0.749, 0.8763], ["O", 0.8984, 0.8127, 0.8875], ["O", 0.4052, 0.9794, 0.9383], ["O", 0.7089, 0.7143, 0.7945], ["O", 0.1629, 0.971, 0.9899], ["O", 0.497, 0.0596, 0.2748], ["Sc", 0.7788, 0.7635, 0.1606], ["O", 0.8085, 0.6226, 0.0299], ["O", 0.0946, 0.3302, 0.1602], ["Ta", 0.6139, 0.0127, 0.1525], ["O", 0.5617, 0.2351, 0.5849], ["O", 0.7767, 0.2203, 0.742], ["O", 0.3271, 0.862, 0.6896], ["O", 0.4525, 0.0421, 0.4831], ["Sc", 0.6366, 0.6774, 0.3706], ["O", 0.4109, 0.5768, 0.0862], ["O", 0.7337, 0.7095, 0.5386], ["O", 0.3427, 0.1093, 0.1069], ["O", 0.1419, 0.5862, 0.1539], ["Ta", 0.987, 0.4209, 0.8279], ["O", 0.5558, 0.2043, 0.8289], ["O", 0.8936, 0.3521, 0.544], ["O", 0.6842, 0.3084, 0.4283], ["Sc", 0.7544, 0.5895, 0.6839], ["O", 0.2208, 0.1976, 0.9418], ["O", 0.3974, 0.3917, 0.568], ["Sc", 0.4641, 0.4543, 0.2078], ["O", 0.1185, 0.99, 0.5283], ["O", 0.4685, 0.2851, 0.3728], ["Ta", 0.5471, 0.4072, 0.4986], ["O", 0.845, 0.8891, 0.459], ["O", 0.5956, 0.1205, 0.0312], ["O", 0.0156, 0.0053, 0.3038], ["O", 0.6308, 0.4861, 0.6129], ["O", 0.6647, 0.8546, 0.0064], ["O", 0.8986, 0.2092, 0.3169], ["Sc", 0.84, 0.0371, 0.3558], ["O", 0.8631, 0.4383, 0.181], ["O", 0.5956, 0.9129, 0.733], ["O", 0.1301, 0.7225, 0.9452], ["O", 0.487, 0.8936, 0.156], ["O", 0.9768, 0.5601, 0.3976], ["Ta", 0.7098, 0.1869, 0.8849], ["Ta", 0.1353, 0.9105, 0.3751], ["Ta", 0.5626, 0.1484, 0.406], ["Ta", 0.9694, 0.6987, 0.9834], ["O", 0.7716, 0.0355, 0.9007], ["O", 0.3901, 0.0786, 0.7343], ["Sc", 0.4263, 0.9113, 0.3485], ["Ta", 0.2425, 0.6306, 0.0346], ["O", 0.3257, 0.7796, 0.0609], ["Sc", 0.2962, 0.0042, 0.5838], ["O", 0.6823, 0.145, 0.2619], ["Sc", 0.4277, 0.4537, 0.9272], ["O", 0.0006, 0.1218, 0.0624], ["O", 0.3772, 0.3251, 0.8083], ["Sc", 0.7665, 0.3102, 0.2685], ["O", 0.6387, 0.4099, 0.1731], ["O", 0.1243, 0.3909, 0.4362], ["Ta", 0.0082, 0.4568, 0.5345], ["O", 0.957, 0.7689, 0.1249], ["O", 0.0004, 0.2615, 0.8604], ["O", 0.8083, 0.7013, 0.325], ["O", 0.2647, 0.5184, 0.9182], ["O", 0.2112, 0.1838, 0.3006], ["O", 0.6171, 0.6852, 0.1914], ["Ta", 0.7338, 0.467, 0.0468], ["O", 0.0797, 0.4528, 0.6929], ["O", 0.696, 0.0662, 0.4827], ["O", 0.9118, 0.0987, 0.5436], ["Ta", 0.4149, 0.2346, 0.6758], ["Ta", 0.9076, 0.7183, 0.4707], ["Sc", 0.2635, 0.2752, 0.1474], ["O", 0.5661, 0.8294, 0.4198], ["O", 0.0531, 0.7721, 0.3811], ["O", 0.0392, 0.0284, 0.7734], ["O", 0.0067, 0.5247, 0.9538], ["O", 0.9905, 0.8058, 0.6018], ["Ta", 0.9681, 0.9698, 0.633]]}, "structure_after_r2scan": {"lattice_angstrom": [[11.717, -0.117, -0.147], [-0.117, 11.164, -0.227], [-0.147, -0.227, 10.995]], "sites_fractional": [["O", 0.5359, 0.5229, 0.3853], ["Sc", 0.413, 0.1613, 0.9463], ["Sc", 0.5185, 0.717, 0.0403], ["Sc", 0.0177, 0.4913, 0.2106], ["O", 0.3056, 0.3936, 0.2693], ["O", 0.2879, 0.8951, 0.4023], ["O", 0.8194, 0.9391, 0.6967], ["Sc", 0.2756, 0.2973, 0.419], ["Sc", 0.6974, 0.8903, 0.5558], ["Ta", 0.2695, 0.9408, 0.0476], ["O", 0.7388, 0.3356, 0.9895], ["O", 0.9202, 0.597, 0.6023], ["Sc", 0.0351, 0.1791, 0.2368], ["Ta", 0.7546, 0.8819, 0.8483], ["O", 0.3016, 0.1809, 0.5617], ["O", 0.1845, 0.9102, 0.1876], ["O", 0.7569, 0.9396, 0.2134], ["O", 0.5821, 0.5268, 0.9606], ["Ta", 0.4531, 0.8845, 0.7841], ["O", 0.8511, 0.4834, 0.8078], ["Ta", 0.0743, 0.1273, 0.9189], ["Sc", 0.7798, 0.2209, 0.5721], ["O", 0.4099, 0.323, 0.059], ["O", 0.4705, 0.7425, 0.8618], ["O", 0.9044, 0.8332, 0.9036], ["O", 0.4012, 0.965, 0.9308], ["O", 0.721, 0.7243, 0.7953], ["O", 0.1618, 0.9755, 0.9314], ["O", 0.497, 0.0454, 0.26], ["Sc", 0.7847, 0.7663, 0.1611], ["O", 0.8155, 0.6343, 0.0222], ["O", 0.0838, 0.3392, 0.1673], ["Ta", 0.6169, 0.996, 0.14], ["O", 0.5625, 0.2311, 0.582], ["O", 0.7636, 0.2271, 0.7474], ["O", 0.3544, 0.8486, 0.656], ["O", 0.4666, 0.0296, 0.4777], ["Sc", 0.6521, 0.6639, 0.3742], ["O", 0.4074, 0.5741, 0.1027], ["O", 0.746, 0.7053, 0.5385], ["O", 0.3245, 0.0937, 0.0984], ["O", 0.1604, 0.5965, 0.1854], ["Ta", 0.9905, 0.4319, 0.8512], ["O", 0.5471, 0.2159, 0.8269], ["O", 0.8949, 0.3522, 0.5494], ["O", 0.6837, 0.308, 0.4279], ["Sc", 0.7662, 0.5918, 0.6881], ["O", 0.2064, 0.216, 0.9516], ["O", 0.4079, 0.3876, 0.5757], ["Sc", 0.4574, 0.4369, 0.2187], ["O", 0.1215, 0.9833, 0.5227], ["O", 0.4719, 0.2803, 0.3657], ["Ta", 0.5517, 0.4029, 0.5042], ["O", 0.8539, 0.8919, 0.4651], ["O", 0.5788, 0.1105, 0.0231], ["O", 0.0041, 0.0119, 0.3086], ["O", 0.6417, 0.4822, 0.6211], ["O", 0.6646, 0.862, 0.0045], ["O", 0.8871, 0.2142, 0.3076], ["Sc", 0.8378, 0.0432, 0.3551], ["O", 0.8436, 0.453, 0.1816], ["O", 0.6059, 0.9175, 0.734], ["O", 0.1338, 0.7329, 0.9717], ["O", 0.5242, 0.8539, 0.1729], ["O", 0.9873, 0.5509, 0.3975], ["Ta", 0.6959, 0.1985, 0.8917], ["Ta", 0.1257, 0.912, 0.3511], ["Ta", 0.564, 0.1436, 0.3969], ["Ta", 0.9738, 0.7124, 0.9933], ["O", 0.7694, 0.0519, 0.9174], ["O", 0.3942, 0.0702, 0.7324], ["Sc", 0.4484, 0.8944, 0.3442], ["Ta", 0.2456, 0.6326, 0.0554], ["O", 0.3399, 0.7806, 0.0609], ["Sc", 0.3023, 0.9954, 0.566], ["O", 0.6754, 0.1418, 0.2534], ["Sc", 0.4145, 0.4499, 0.9353], ["O", 0.0094, 0.1081, 0.0655], ["O", 0.3669, 0.3171, 0.8107], ["Sc", 0.7572, 0.3115, 0.259], ["O", 0.6261, 0.4081, 0.1827], ["O", 0.1347, 0.3762, 0.4738], ["Ta", 0.0139, 0.4551, 0.5427], ["O", 0.9608, 0.776, 0.1435], ["O", 0.9839, 0.2698, 0.8766], ["O", 0.8152, 0.6974, 0.3233], ["O", 0.2552, 0.5127, 0.9349], ["O", 0.202, 0.1796, 0.2957], ["O", 0.6462, 0.6463, 0.1707], ["Ta", 0.7102, 0.4993, 0.067], ["O", 0.0742, 0.4633, 0.7137], ["O", 0.6969, 0.0654, 0.4785], ["O", 0.9097, 0.1083, 0.5335], ["Ta", 0.4216, 0.2303, 0.6771], ["Ta", 0.9164, 0.7146, 0.4733], ["Sc", 0.2485, 0.2702, 0.142], ["O", 0.5809, 0.8146, 0.423], ["O", 0.0504, 0.7726, 0.3793], ["O", 0.0303, 0.0525, 0.758], ["O", 0.0132, 0.5334, 0.9938], ["O", 0.9932, 0.807, 0.607], ["Ta", 0.9709, 0.9769, 0.6155]]}, "run_times": ["r²SCAN and HSE06 on the channel's crystal in our DFT code (4 atoms): 11 s on 16 vCPUs (Intel Xeon).", "melt, quench and vibrations of the glass with PET-MAD, 6 runs (102 atoms): 1,487 to 1,581 s each on 4 vCPUs (AMD EPYC).", "r²SCAN relaxation of the glass in our DFT code, 6 runs (102 atoms): 207 to 460 s each on 16 vCPUs (AMD EPYC).", "levels of the glass in our DFT code, once with HSE06 and twice with dielectric-dependent PBE0, 6 runs (102 atoms): 228 to 411 s each on 16 vCPUs (AMD EPYC).", "melt and quench of the insulator on the channel with PET-MAD, 10 runs (285 atoms): 631 to 4,311 s each on 16 vCPUs (AMD EPYC, Intel Xeon).", "r²SCAN relaxation of the stack in our DFT code, 10 runs (375 atoms): 412 to 736 s each on 16 vCPUs (AMD EPYC, Intel Xeon)."]}